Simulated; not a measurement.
{"formula": "BaSrSb2As2", "space_group": "Pm", "property": "electric field gradients and quadrupole couplings", "method": {"name": "r²SCAN+rVV10", "program": "dft", "known_error": "In our tests on 74 crystals, 83 quadrupole couplings of various elements lay typically 10% from the measured ones, and within 25% four times in five, though small ones can be far off."}, "notes": ["The gradients are for atoms at rest. Vzz is the tensor's principal value of largest size. A coupling is the size of eQVzz/h, for the isotope's tabulated quadrupole moment Q (Stone, IAEA, INDC(NDS)-0833, 2021). A site's number counts its element's sites in the structure's order.", "Spin–orbit coupling is left out, which can move the gradients at and beside Sb. In our tests it moved some heavy elements' by next to nothing, and Bi's in Bi₂Se₃ by over half."], "caution": "Some of these results are doubtful; see the notes after them.", "values": {"sites": {"Ba": {"Vzz_1e21_V_per_m2": 1.54, "asymmetry": 0.8, "isotope": "137Ba", "quadrupole_coupling_size_MHz": 8.81, "highest_NQR_line_MHz": 4.85}, "Sr": {"Vzz_1e21_V_per_m2": -0.62, "asymmetry": 0.97, "isotope": "87Sr", "quadrupole_coupling_size_MHz": 4.54, "highest_NQR_line_MHz": 0.696}, "Sb1": {"Vzz_1e21_V_per_m2": -40.5, "asymmetry": 0.14, "isotope": "121Sb", "quadrupole_coupling_size_MHz": 531, "highest_NQR_line_MHz": 159}, "Sb2": {"Vzz_1e21_V_per_m2": -39.2, "asymmetry": 0.16, "isotope": "121Sb", "quadrupole_coupling_size_MHz": 515, "highest_NQR_line_MHz": 154}, "As1": {"Vzz_1e21_V_per_m2": 25.3, "asymmetry": 0.67, "Vzz_axis": "along b", "isotope": "75As", "quadrupole_coupling_size_MHz": 190, "highest_NQR_line_MHz": 102}, "As2": {"Vzz_1e21_V_per_m2": 24.5, "asymmetry": 0.63, "Vzz_axis": "along b", "isotope": "75As", "quadrupole_coupling_size_MHz": 184, "highest_NQR_line_MHz": 97.9}}}, "structure": {"cell": {"a": 4.551, "b": 4.283, "c": 9.562, "beta": 102.08}, "sites": [["Ba", "1a", 0, 0, 0], ["Sr", "1b", 0.1767, 0.5, 0.4017], ["Sb", "1a", 0.3777, 0, 0.7022], ["Sb", "1b", 0.7928, 0.5, 0.6797], ["As", "1a", 0.624, 0, 0.2853], ["As", "1b", 0.5654, 0.5, 0.1415]], "relaxed_in": "r²SCAN+rVV10", "starting_structure": "a calculated one from the Open Quantum Materials Database"}, "ground_state": {"method": "r²SCAN+rVV10", "program": "dft", "energy_above_hull_meV_per_atom": 7, "magnetic_order": "none"}, "notes_on_the_results": {"notes": ["By Löwdin's projections, As1's p orbital along the axis of Vzz holds 0.90 electrons, and the two across it 1.31 each on average; As2's p orbital along the axis of Vzz holds 0.92 electrons, and the two across it 1.31 each on average. These counts move charge from anions to cations, so they compare only between sites with like neighbours, and to about 0.03 electron. In our tests such counts followed large changes of a gradient, but not always those of about 10%.", "At Ba, Sr, Sb1 and Sb2, a coarser mesh of k-points may change the gradient by up to a quarter, or by 0.04 × 10²¹ V/m² where it is small.", "Where the asymmetry is near 1, Vzz's sign and axis say little."]}, "run_times": {"this_property": ["r²SCAN+rVV10 single point with electric field gradients, 2 runs (6 atoms): 26 s (1,092 k-points) and 37 s (2,100 k-points) on 16 vCPUs (AMD EPYC).", "r²SCAN+rVV10 single point (6 atoms, 480 k-points): 21 s on 16 vCPUs (AMD EPYC).", "Together these used 22 vCPU-minutes."]}}